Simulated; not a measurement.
{"formula": "Ac2MgSnS6", "space_group": "P2_1/c", "property": "relaxed structure and formation energy", "method": {"name": "r²SCAN", "program": "dft", "known_error": "On compounds other than oxides and halides in our tests, it missed measured formation enthalpies by 0.06 eV per atom and volumes by 1.6% on average."}, "notes": ["A learned potential took the relaxation's first steps, and DFT finished it. No distortion of lower symmetry was looked for, except any that an order of spins or orbitals brings, so the crystal may be unstable against one.", "The values with spin–orbit coupling rest on a further run, with no atom moved. All the others leave it out.", "The hull is built from a list of measured and predicted phases of these elements, in the same method. Most of those were relaxed by a learned potential and then loosely by DFT, which in a few left the potential's cell as it was.", "A label such as S1 counts that element's sites, in the structure's order.", "The formation energy is relative to hcp Mg, fcc Ac, grey Sn and orthorhombic S₈.", "Our list of phases has no other structure of this formula, so none was compared.", "Actinium has no stable isotope, so this crystal is radioactive.", "The gap in r²SCAN is typically 20 to 30% too narrow, by our tests."], "values": {"formation_energy_eV_per_atom": -1.764, "energy_above_hull_meV_per_atom": 10, "cohesive_energy_eV_per_atom": 4.74, "band_gap_eV": 1.9, "gap_is_direct": false, "least_direct_gap_eV": 2.03, "density_g_per_cm3": 5.46, "volume_Å3_per_atom": 23.99, "magnetic_order": "none", "formation_energy_with_spin_orbit_eV_per_atom": -1.758, "band_gap_with_spin_orbit_eV": 1.83, "least_direct_gap_with_spin_orbit_eV": 1.96, "dimensions_of_bonding": 3, "is_polar": false, "nearest_neighbours_Å": {"Sn–S": 2.53, "Mg–S": 2.54, "Ac–S": 2.99}, "neighbours": {"Mg": "6 S (2 at 2.54, 2 at 2.59 and 2 at 2.67 Å) [MgS₆ octahedron]", "Ac": "8 S at 2.99 to 3.35 Å [1 more S at 3.94 Å]", "Sn": "6 S (2 at 2.53, 2 at 2.55 and 2 at 2.62 Å) [SnS₆ octahedron]", "S1": "1 Sn at 2.55 Å, 1 Mg at 2.67 Å and 3 Ac (1 at 3.02, 1 at 3.16 and 1 at 3.35 Å)", "S2": "1 Mg at 2.59 Å, 1 Sn at 2.62 Å and 3 Ac (1 at 3.04, 1 at 3.16 and 1 at 3.34 Å)", "S3": "1 Sn at 2.53 Å, 1 Mg at 2.54 Å and 2 Ac at 2.99 Å"}, "shortest_distances_of_other_pairs_Å": {"Ac–Sn": 3.85, "Mg–Ac": 3.86}, "lowest_mixture_of_other_formulas": [{"formula": "Ac2SnS5", "space_group": "Pbam", "share_of_atoms": 0.8, "formation_energy_eV_per_atom": -1.798, "structure_is_by_analogy": true}, {"formula": "MgS", "space_group": "Fm-3m", "share_of_atoms": 0.2, "formation_energy_eV_per_atom": -1.677, "structure_is_from": "the Materials Project"}], "energy_above_that_mixture_meV_per_atom": 10}, "structure": {"cell": {"a": 6.738, "b": 7.315, "c": 11.829, "beta": 124.62}, "sites": [["Mg", "2a", 0, 0, 0], ["Ac", "4e", 0.2207, 0.0918, 0.7508], ["Sn", "2d", 0.5, 0, 0.5], ["S", "4e", 0.1389, 0.1864, 0.4499], ["S", "4e", 0.2645, 0.6932, 0.4508], ["S", "4e", 0.3532, 0.018, 0.2503]], "relaxed_in": "r²SCAN", "before_relaxation": {"source": "a calculated one from the Alexandria database", "space_group": "P2_1/c", "cell": {"a": 6.756, "b": 7.358, "c": 11.844, "beta": 124.67}, "sites": [["Mg", "2a", 0, 0, 0], ["Ac", "4e", 0.2189, 0.0949, 0.7509], ["Sn", "2d", 0.5, 0, 0.5], ["S", "4e", 0.1352, 0.1851, 0.4484], ["S", "4e", 0.2635, 0.6906, 0.4495], ["S", "4e", 0.3575, 0.0198, 0.2497]]}}, "notes_on_the_results": {"notes": ["Through its 6 S, Mg shares faces with 2 Ac, edges with 4 Ac, and corners with 2 Ac and 6 Sn. Through its 8 S, Ac shares faces with 1 Mg and 1 Sn, edges with 2 Mg, 4 Ac and 2 Sn, and corners with 1 Mg, 6 Ac and 1 Sn. Through its 6 S, Sn shares faces with 2 Ac, edges with 4 Ac, and corners with 6 Mg and 2 Ac.", "No moments survive from a start with parallel spins.", "The band gap is indirect, from Γ to a point near k = (0.33, 0, 0.08). The least direct gap lies at Γ. Here k is in the reciprocal axes of the conventional cell."]}, "run_times": {"relaxation_and_ground_state": ["The learned potential PET-MAD, first guess at the structure, which DFT may not use (20 atoms): 12 s on 4 vCPUs (AMD EPYC).", "r²SCAN single point, 2 runs (20 atoms): 33 s (18 k-points) and 90 s (24 k-points, spin-polarised) on 4 vCPUs (Intel Xeon).", "r²SCAN single point (20 atoms, 90 k-points): 23 s on 16 vCPUs (Intel Xeon).", "r²SCAN relaxation (20 atoms, 24 k-points, 7 steps): 71 s on 16 vCPUs (Intel Xeon).", "r²SCAN single point with band energies, 2 runs (20 atoms, 24 k-points): 21 s (bands at 31 k-points) and 38 s (bands at 70 k-points) on 16 vCPUs (Intel Xeon).", "r²SCAN single point with band energies (20 atoms, 24 k-points, bands at 10 k-points): 46 s on 4 vCPUs (Intel Xeon).", "r²SCAN+SOC single point with band energies (20 atoms, 18 k-points, bands at 15 k-points): 1.9 min on 16 vCPUs (Intel Xeon).", "Together these used 83 vCPU-minutes."]}}